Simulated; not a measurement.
{"formula": "TeSeO4", "space_group": "Cc", "property": "surface energy and band edges", "of": {"face": "(1 1 -1)", "terminations": ["half a plane of O, with Se at 0.86 Å beneath it as cut", "half a plane of O, with TeO2 at 1.12 Å beneath it as cut"]}, "method": {"name": "r²SCAN on a slab", "program": "dft"}, "notes": ["The cut leaves half of one plane on each side, and a face that ends in a whole plane can have very different values.", "The cut breaks 2.2 Te–O (1.90 to 2.05 Å) bonds per nm², for the two new faces together.", "The slab's two sides differ, so its energy and stress are their means, and any pair of numbers is in the order of the terminations.", "The slab is bare and stoichiometric. A learned potential (PET-OMat) chose its cut.", "The values leave out spin–orbit coupling.", "The remaining notes are on the crystal's structure and ground state.", "The gap in r²SCAN is typically 20 to 30% too narrow, by our tests.", "With spin–orbit coupling a gap in r²SCAN is usually too narrow, so it needn't be nearer the real one than the gap without."], "caution": "Some of these results are doubtful; see the notes after them.", "values": {"mean_surface_energy_J_per_m2": null, "ionisation_energy_eV": null, "electron_affinity_eV": null}, "structure": {"cell": {"a": 8.078, "b": 12.558, "c": 4.461, "beta": 123.4}, "sites": [["Te", "4a", 0, 0.1107, 0], ["Se", "4a", 0.0015, 0.3777, 0.2584], ["O", "4a", 0.1882, 0.3902, 0.1808], ["O", "4a", 0.3147, 0.1068, 0.3124], ["O", "4a", 0.4979, 0.4528, 0.885], ["O", "4a", 0.4988, 0.2544, 0.8238]], "relaxed_in": "r²SCAN", "starting_structure": "a measured one from the Crystallography Open Database", "slab": {"atoms": 120, "thickness_A": 21.0, "surface_cell": {"a": 7.47, "b": 12.12, "gamma": 96.6}}}, "ground_state": {"method": "r²SCAN", "program": "dft", "energy_above_hull_meV_per_atom": 0, "magnetic_order": "none"}, "notes_on_the_results": {"notes": ["As cut, the slab has an electric field inside, from a polar cut or from charge that passes between its sides, and it wasn't relaxed. Another termination of this face needn't have one. Such a field tilts a slab's levels, and makes its energy depend on its thickness. So its figures are unreliable, and none is given as a value.", "The remaining notes are on the crystal's structure and ground state.", "The crystal's structure is within 0.1 Å of space group Ima2.", "The crystal's relaxation began in space group P1 with 12 atoms in the primitive cell, and ended within 0.03 Å of the higher symmetry of space group Cc."], "on_the_method": {"known_error": "None applies, since it gives no value."}}, "run_times": {"this_property": ["The learned potential PET-OMat, first guess at the structure, which DFT may not use (12 atoms): 6 s on 4 vCPUs (AMD EPYC).", "The learned potential PET-OMat, screening and relaxations of candidate slabs, 5 runs (at most 128 atoms): from 98 s (1 face) to 8.8 min (13 faces) on 16 vCPUs (Intel Xeon), summing to 18 min.", "r²SCAN relaxation in a fixed cell, 6 runs (cell with vacuum): from 61 s (24 atoms, 12 k-points, 7 steps) to 21 min (96 atoms, 4 k-points, 10 steps) on 16 vCPUs, summing to 50 min.", "r²SCAN single point, 7 runs: from 6 s (12 atoms, 60 k-points) to 24 s (48 atoms, 3 k-points, cell with vacuum) on 4 vCPUs (AMD EPYC), summing to 86 s.", "r²SCAN single point, 11 runs: from 13 s (24 atoms, 36 k-points) to 14 min (120 atoms, 6 k-points, cell with vacuum) on 16 vCPUs, summing to 32 min.", "r²SCAN single point (120 atoms, 40 k-points, cell with vacuum): 16 min on 32 vCPUs (AMD EPYC).", "r²SCAN single point with band energies, 3 runs (cell with vacuum): from 55 s (36 atoms, 15 k-points, bands at 35 k-points) to 22 min (96 atoms, 10 k-points, bands at 16 k-points) on 16 vCPUs (AMD EPYC), summing to 35 min.", "r²SCAN single point with band energies (12 atoms, 45 k-points, bands at 1 k-point): 7 s on 4 vCPUs (AMD EPYC).", "HSE06 single point with band energies (12 atoms, 45 k-points, bands at 6 k-points): 1.9 min on 16 vCPUs (Intel Xeon).", "HSE06 single point, 3 runs (cell with vacuum): from 2.4 min (24 atoms, 6 k-points) to 15 min (60 atoms, 3 k-points) on 16 vCPUs, summing to 27 min.", "Together these used 52 vCPU-hours.", "These runs were for 5 cuts of its faces together."]}}